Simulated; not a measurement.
{"formula": "AgPu2F8", "space_group": "P-1", "property": "magnetic ground state among collinear orders", "method": {"name": "r²SCAN+U (U = 1 eV on Pu)", "program": "dft", "known_error": "Our tests don't give its error for the magnetic order of a compound of Np or Pu, and it can choose the wrong order, or give one to a crystal that really has none."}, "notes": ["The moments are spins alone, and a site's is that within a sphere whose radius is about 0.4 of its atom's shortest bond.", "The values with spin–orbit coupling rest on a further run, with no atom moved and the spins started along c. All the others leave it out. A small change in an actinide's spin doesn't show that the coupling matters little.", "The polarisation is averaged over about 0.1 eV.", "The moments on plutonium are the spins alone, without the orbital moment, which opposes the spin and is usually as large or larger. The real moments on plutonium, and their order, may be quite different, or they may vanish."], "caution": "Some of these results are doubtful; see the notes after them.", "values": {"magnetic_order": "ferromagnetic", "kind_of_order_is_decided_in_this_method": false, "net_moment_μB_per_formula_unit": 9.0, "magnetisation_T": 0.73, "site_moments_μB": {"Pu": 3.99}, "spin_polarisation_at_fermi_level_percent": 100, "whole_band_gap_of_the_insulating_spin_eV": 3.3, "with_spin_orbit": {"sizes_of_spin_moments_μB": {"Pu": 3.84}, "net_spin_moment_μB_per_formula_unit": 8.71}, "without_it_on_the_same_k_points": {"sizes_of_spin_moments_μB": {"Pu": 3.99}, "net_spin_moment_μB_per_formula_unit": 9.0}, "list_of_orders": [{"order": "parallel spins", "energy_meV_per_magnetic_atom": 0}, {"order": "spins opposed in 1/3 of the Pu–Pu pairs at 3.98 Å, none at 4.02 Å and none at 4.08 Å", "energy_meV_per_magnetic_atom": 1.2}, {"order": "spins opposed in 1/3 of the Pu–Pu pairs at 3.98 Å, all at 4.02 Å and none at 4.08 Å", "energy_meV_per_magnetic_atom": 2.1}, {"order": "spins opposed in 2/3 of the Pu–Pu pairs at 3.98 Å, all at 4.02 Å and none at 4.08 Å", "energy_meV_per_magnetic_atom": 3.5}, {"order": "spins opposed in all of the Pu–Pu pairs at 3.98 Å, none at 4.02 Å and none at 4.08 Å", "energy_meV_per_magnetic_atom": 4.3}]}, "structure": {"cell": {"a": 3.978, "b": 5.811, "c": 7.081, "alpha": 66.48, "beta": 74.87, "gamma": 87.47}, "sites": [["Ag", "1a", 0, 0, 0], ["Pu", "2i", 0.3664, 0.3363, 0.3257], ["F", "2i", 0.0715, 0.7519, 0.7944], ["F", "2i", 0.1802, 0.4277, 0.6342], ["F", "2i", 0.3497, 0.9125, 0.3963], ["F", "2i", 0.4631, 0.7016, 0.0358]], "relaxed_in": "r²SCAN+U (U = 1 eV on Pu)", "starting_structure": "a calculated one from the Alexandria database"}, "ground_state": {"method": "r²SCAN+U", "program": "dft", "energy_above_hull_meV_per_atom": 13}, "notes_on_the_results": {"notes": ["By their coarse meshes of k-points, the list's energies can be several meV off.", "The crystal's relaxation moved far from the starting structure.", "The crystal's relaxation began in space group C2/m with 11 atoms in the primitive cell, and didn't keep that symmetry.", "The magnetic order is undecided, since the lowest states are too close to rank with confidence. One of them has opposed spins and no net moment, and the values are for another.", "This is the lowest state found from 18 collinear starts. The list's distances and energies, per Pu, are from rougher runs with fewer k-points, on the structure relaxed from parallel spins. With the full k-points, and relaxed only where that promised a gain, the best other state lies 1.2 meV per Pu higher. The list leaves out further states, from +6.5 up.", "The electrons with a U may settle in several states, and this is the lowest that a search found in this cell. The orbitals with a U have less symmetry than the starting structure, and the atoms were free to follow. An order of f orbitals can distort a crystal far more here than it really does.", "The ground state's Fermi level lies less than 0.1 eV above a gap of about 1.0 eV, with 1 electron between them for every 11 atoms, and less than 0.1 eV below a gap of about 0.7 eV, with 1 hole between them for every 11 atoms. It is a half-metal, with its gap in the minority spin.", "The crystal comes out as a metal with its U, which suits insulators: a U favours moments, and an order of charges or orbitals that would open a gap can be missed."]}}